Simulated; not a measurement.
{"formula": "La2PdGa4Al3", "space_group": "P-4m2", "property": "optical response and colour of a metal", "method": {"name": "r²SCAN", "program": "dft", "known_error": "In our tests on 21 metals, its reflectance near 633 nm missed the measured one by 4 percentage points in the median, but by 19 to 28 in copper, TiN and AuAl₂, and in an earlier test by 38 in VN."}, "notes": ["The spectrum is that of independent particles, without local fields or spin–orbit coupling. The free electrons' damping isn't calculated, but taken as 0.1 eV. The transitions between bands are smeared by 0.1 eV, and their lifetimes, which would smooth peaks and dips, are left out.", "A reflectance is a flat surface's at normal incidence, and the colour is that of its mirror reflection in daylight. They and ε are means over polarisations. The film is free-standing and has that mean ε, and the sunlight is AM1.5G. The sphere is far smaller than the wavelength, and a value for a range is a mean over photon energy.", "r²SCAN misplaces the f levels of La, so the transitions from or to them are unreliable.", "The lowest plasmon is taken as the first energy at which ε₁ rises through zero with an ε₂ under 2, or under 5 if that zero is sharp. The strongest peak of energy loss can lie far higher. Over 8 eV ε₁ often grazes zero, so the plasmon can be many eV wide, and another zero could have counted. Its energy hasn't been tested against measurement."], "structure": {"cell": {"a": 4.344, "c": 10.669}, "sites": [["La", "2g", 0, 0.5, 0.2515], ["Pd", "1a", 0, 0, 0], ["Ga", "1c", 0.5, 0.5, 0.5], ["Ga", "1d", 0, 0, 0.5], ["Ga", "2g", 0, 0.5, 0.8702], ["Al", "1b", 0.5, 0.5, 0], ["Al", "2g", 0, 0.5, 0.6342]], "relaxed_in": "r²SCAN", "starting_structure": "a calculated one from the Alexandria database"}, "values": {"unscreened_plasma_energy_of_free_electrons_eV": 3.33, "least_unscreened_plasma_energy_over_polarisations_eV": 2.37, "polarisation_of_plasmon_and_onset": "across c", "lowest_plasmon_eV": 13.53, "interband_onset_eV": null, "reflectance_percent": {"450 nm": 57, "550 nm": 63, "633 nm": 66, "650 nm": 66}, "permittivity_at_633_nm": {"ε1": -10, "ε2": 32}, "interband_ε2": {"0.5 eV": 82, "0.75 eV": 55, "1 eV": 40, "1.25 eV": 36, "1.5 eV": 34, "2 eV": 29, "3 eV": 14, "5 eV": 8.1}, "plasmonic_quality_−ε1/ε2_at_633_nm": 0.32, "colour_CIELAB": {"L*": 84, "a*": 0, "b*": 6, "C*": 6}, "sunlight_absorbed_by_an_opaque_piece_percent": 37, "daylight_through_a_10_nm_film_percent": 18, "width_of_hyperbolic_range_eV": 0.0, "absorption_of_a_small_sphere_in_water_um2_per_um3": {"400 to 700 nm": 14, "700 to 1350 nm": 3.8}, "mean_interband_ε2_from_800_to_2500_nm": 46}, "ground_state": {"method": "r²SCAN", "program": "dft", "energy_above_hull_meV_per_atom": 106, "magnetic_order": "none"}, "notes_on_the_results": {"notes": ["The free electrons' plasma energy is 3.33 eV (3.7 across c and 2.4 along c). The plasmon is given for light polarised across c, where the crystal conducts best. That polarisation's ε₁ first rises through zero at 1.16 eV, but with an ε₂ of 37 that is too damped to count as a plasmon. The lowest zero that is sharp, or has little loss, is the plasmon at 13.53 eV.", "For light polarised across c, the ε₂ of the transitions between bands is already over 1 at 0.3 eV, the lowest energy that is looked at, so no onset is given. A clear window, in which it stays under 1 just above the plasmon, is looked for only where the plasmon lies under 5 eV.", "At 633 nm, depending on the polarisation, it reflects 69% across c and 61% along c, a contrast of 8 points.", "The absorption of a small sphere of it in water has no strong, clear peak between 0.5 and 5 eV, but rises to 65 μm² per μm³ by 5 eV. The sphere's plasmon needs ε₁ near −3.5 and a small ε₂.", "From 0.3 eV, the lowest energy that is looked at, to 1.15 eV, ε₁ is negative for one polarisation and positive for another, and that is the widest of several such stretches. But to count as hyperbolic it has to be larger in size than ε₂ in both, and no such range is 0.05 eV wide. Within that stretch it comes nearest at 0.37 eV, where ε is −34 + 111i across c and 24 + 80i along c."]}, "run_times": {"this_property": ["r²SCAN single point with independent-particle optics (10 atoms, 294 k-points, 147-point k-mesh for the optics, 138 bands, k·p interpolation between the k-points): 47 s on 4 vCPUs (AMD EPYC)."]}}